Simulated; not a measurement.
{"formula": "Ba4CoTa10O30", "space_group": "Imm2", "property": "effective masses", "method": {"name": "r²SCAN+U without spin–orbit coupling or phonons, as the bare bands' conductivity masses, averaged over each edge's carriers at 300 K", "program": "The DFT code and BoltzTraP2 26.3.1", "known_error": "We have no test on magnets, whose masses depend strongly on the functional and the U."}, "notes": ["A carrier's mass is the harmonic mean over directions.", "The distance to the next band is the least at one k-point, among the states within 0.1 eV of the edge.", "A density-of-states mass is that of one band with both spins which would hold as many carriers.", "Spin–orbit coupling on its heavy atoms can change the masses markedly.", "The moments are held in their order, which a real crystal may have lost at 300 K. Another order, even of nearly the same energy, can halve or double a heavy mass.", "Values are capped at 50 mₑ. A heavier mass is only rough, and the interpolation's noise can make it far too light.", "The calculated cell is nearly 2 copies of a smaller one. That folds the bands, so the next band can be the same one, brought from another wavevector.", "These masses can depend strongly on the U, and with the same U two codes differed by a quarter in one of our tests. Real carriers in such a crystal may hop as small polarons, which are left out.", "The remaining notes are on the crystal's structure and ground state.", "In our tests on oxides, the gap in r²SCAN with a U missed measured ones by 0.5 eV on average, and was about as often too wide as too narrow.", "r²SCAN+U can choose the wrong magnetic order, or give one to a crystal that really has none."], "caution": "The crystal's structure or ground state is in some doubt; see the notes after the results.", "structure": {"cell": {"a": 7.794, "b": 10.21, "c": 15.19}, "sites": [["Ba", "2a", 0, 0, 0], ["Ba", "2a", 0, 0, 0.4096], ["Ba", "2b", 0, 0.5, 0.49], ["Ba", "2b", 0, 0.5, 0.8959], ["Co", "2a", 0, 0, 0.6787], ["Ta", "4c", 0.2508, 0, 0.2005], ["Ta", "8e", 0.2489, 0.314, 0.072], ["Ta", "8e", 0.2496, 0.1838, 0.824], ["O", "2a", 0, 0, 0.1825], ["O", "2b", 0, 0.5, 0.7197], ["O", "4c", 0.2351, 0, 0.8721], ["O", "4c", 0.2848, 0, 0.5343], ["O", "4d", 0, 0.1392, 0.5711], ["O", "4d", 0, 0.1983, 0.8473], ["O", "4d", 0, 0.2957, 0.0789], ["O", "4d", 0, 0.3352, 0.3296], ["O", "8e", 0.213, 0.1343, 0.7035], ["O", "8e", 0.2316, 0.2469, 0.4541], ["O", "8e", 0.2212, 0.3691, 0.6077], ["O", "8e", 0.2299, 0.1302, 0.2965]], "relaxed_in": "r²SCAN+U (U = 2.3 eV on Co)", "starting_structure": "a calculated one from the Materials Project"}, "values": {"electron_mass_mₑ": 0.62, "electron_masses_by_direction_mₑ": {"along a": 0.38, "along b": 0.46, "along c": "over 50"}, "electron_density_of_states_mass_mₑ": 1.7, "effective_density_of_conduction_states_at_300_K_per_cm3": 5.6e+19, "distance_to_the_next_conduction_band_of_its_spin_eV": 0.28, "distance_to_the_conduction_bottom_of_the_other_spin_eV": 0.0, "hole_mass_mₑ": 2.5, "hole_masses_by_direction_mₑ": {"along c": 1.8, "along a": 1.9, "along b": 7.0}, "hole_density_of_states_mass_mₑ": 1.7, "effective_density_of_valence_states_at_300_K_per_cm3": 5.7e+19, "distance_to_the_next_valence_band_of_its_spin_eV": 0.12, "distance_to_the_valence_top_of_the_other_spin_eV": 0.18}, "ground_state": {"method": "r²SCAN+U", "program": "dft", "energy_above_hull_meV_per_atom": 12, "magnetic_order": "ferromagnetic", "kind_of_order_is_decided_in_this_method": false}, "notes_on_the_results": {"notes": ["Electrons: 0.38 mₑ along a, 0.46 along b and 2600 along c, with a harmonic mean of 0.62. Their density-of-states mass, that of one band with both spins which would hold as many carriers as all their valleys do, is 1.70 mₑ. At the edge's own wavevector, the next band of its spin lies 0.61 eV higher. Among the states within 0.1 eV of the edge, that vertical distance falls to about 0.28 eV. The other spin's edge lies at about the same level.", "The remaining notes are on the crystal's structure and ground state.", "The magnetic order is undecided, since the lowest states are too close to rank with confidence. The spins lie 7.8 Å or more apart and hardly couple, so they would be paramagnetic at all but the lowest temperatures.", "The gap depends on the order: in r²SCAN+U and on the same k-points, another state, with opposed spins and no net moment, has a gap that is 0.07 eV wider."]}, "run_times": {"this_property": ["r²SCAN+U single point with band energies, 8 runs (45 atoms, 96 k-points, spin-polarised): from 96 s (bands at 24 k-points) to 5.4 min (bands at 160 k-points) on 16 vCPUs, summing to 30 min.", "BoltzTraP2, band interpolation and Boltzmann transport (45 atoms, 15 bands, 384 irreducible k-points): 4 s on 4 vCPUs (AMD EPYC).", "Together these used 8.1 vCPU-hours."]}}